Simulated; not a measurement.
{"formula": "Nb2Ni9Cu", "space_group": "P4/mmm", "property": "orbital make-up of the electronic states", "method": {"name": "r²SCAN, with Löwdin's projections of the states", "program": "our DFT code", "known_error": "In our tests on 61 crystals, our DFT code and VASP agreed within 0.05 eV on a centre and 1 point on a share nine times in ten, but another choice of orbitals often changes a share by 10 to 60% of itself, and typically moves a centre by 0.1 eV, or by 0.3 for an early metal's d and 0.7 for a metal's p."}, "notes": ["Our DFT code projects the states on free atoms' orbitals, made orthogonal by Löwdin's method, and our own script averages over energy, so counts and shares are approximate.", "A shell's centre is the mean energy of the middle 80% of its filled states, over all its element's atoms, and its marks are the means around their 10% and 90% points. Its count includes its share of the bonds, so a formally empty shell has one too.", "Energies are from the Fermi level, and states are counted down to −12 eV, or −17 for Nb 4d. A shell may have gaps between its marks, so its centre is a mean and needn't be a level. Weight in a distant band can pull a mark far out, and the centre too.", "Densities of states are of both spins, and are converged to about 5%, except beside narrow peaks and in dips. Those at the Fermi level are averaged over about 0.1 eV, so beside a steep edge they take in its tail.", "The rest of the states lies in shells that aren't named, such as most elements' outer s, or in no orbital, as between the atoms. Most metals' empty p shells aren't projected on, so their neighbours' counts and shares take in part of that weight."], "caution": "The crystal's structure or ground state is in some doubt; see the notes after the results.", "values": {"filled_shells": {"Nb 4d": {"electrons_per_atom": 4.4, "centre_eV": -3.59, "lower_mark_eV": -5.3, "upper_mark_eV": -1.2}, "Ni 3d": {"electrons_per_atom": 8.8, "centre_eV": -2.14, "lower_mark_eV": -4.0, "upper_mark_eV": -0.6}, "Cu 3d": {"electrons_per_atom": 9.8, "centre_eV": -2.62, "lower_mark_eV": -4.1, "upper_mark_eV": -0.9}}, "states_at_the_fermi_level_per_eV_per_atom": 0.43, "mean_states_per_eV_per_atom_in_ranges_from_the_fermi_level": {"−1.5 to 0 eV": 1.63, "−0.3 to 0 eV": 0.91, "0 to 0.3 eV": 0.2, "0 to 1.5 eV": 0.8}, "shares_at_the_fermi_level_percent": {"Ni 3d": 75, "Nb 4d": 8, "Cu 3d": 5, "the rest": 11}, "states_at_the_fermi_level_per_eV_per_atom_of_its_element": {"Nb 4d": 0.22, "Ni 3d": 0.44, "Cu 3d": 0.29}}, "structure": {"cell": {"a": 3.61, "c": 10.67}, "sites": [["Nb", "2g", 0, 0, 0.3223], ["Ni", "1c", 0.5, 0.5, 0], ["Ni", "2e", 0, 0.5, 0.5], ["Ni", "2h", 0.5, 0.5, 0.3325], ["Ni", "4i", 0, 0.5, 0.1613], ["Cu", "1a", 0, 0, 0]], "relaxed_in": "r²SCAN", "starting_structure": "a calculated one from the Alexandria database"}, "ground_state": {"method": "r²SCAN", "program": "our DFT code", "energy_above_hull_meV_per_atom": 22, "magnetic_order": "ferromagnetic", "kind_of_order_is_decided_in_this_method": false}, "repeats": [{"of": "the analysis of the shells", "report": ["Our own script projected VASP's r²SCAN states of our DFT code's structure on free atoms' orbitals, made orthogonal by Löwdin's method, so counts and shares are approximate.", "Filled states per atom, of the shells that this analysis covers, with their centre, and in brackets their mean energies around the 10% and the 90% mark: Nb 4d, 4.4 electrons at −3.61 eV (−5.36 to −1.25); Ni 3d, 8.8 electrons at −2.14 eV (−3.98 to −0.65); Cu 3d, 9.8 electrons at −2.63 eV (−4.08 to −0.95).", "Energies are from the Fermi level, and states are counted down to −12 eV, or −17 for Nb 4d. A shell may have gaps between its marks, and a little weight in a distant band can pull either one far out."]}, {"of": "the analysis of the Fermi level", "report": ["Our own script projected VASP's r²SCAN states of our DFT code's structure on free atoms' orbitals, made orthogonal by Löwdin's method, so counts and shares are approximate.", "States at the Fermi level, per eV and per atom of each element: Nb 4d 0.211, Ni 3d 0.440 and Cu 3d 0.274. So the states there are 8% Nb 4d, 76% Ni 3d, 5% Cu 3d and 11% in other orbitals.", "All the states, of both spins, per eV and atom: 0.434 at the Fermi level. Below it they average 0.890 over 0.3 eV and 1.626 over 1.5 eV, and above it 0.200 and 0.803.", "Within 1.5 eV of the Fermi level, and averaged over about 0.1 eV, that density is highest (2.37) at the lower end of that range. It is lowest (0.10) at +0.30 eV."]}], "notes_on_the_results": {"notes": ["Within 1.5 eV of the Fermi level the density of states, per eV and atom and averaged over about 0.1 eV, is highest (2.37) at the lower end of that range. Within 1.5 eV of the Fermi level it is lowest (0.100) at +0.30 eV.", "The remaining notes are on the crystal's structure and ground state.", "The magnetic order is undecided, since the lowest states are too close to rank with confidence. DFT often gives a metal weak moments that the real one lacks, so this one's may not be real."]}, "run_times": {"this_property": ["Our DFT code, r²SCAN single point with density of states, 2 runs (12 atoms, 1,944-point k-mesh for the density of states, spin-polarised): 1.9 min (400 k-points) and 2.5 min (1,125 k-points) on 16 vCPUs (Intel Xeon)."]}}